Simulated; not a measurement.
{"formula": "Sr2Pt3CuGa4", "space_group": "P-4m2", "property": "relaxed structure and formation energy", "method": {"name": "r²SCAN", "program": "our DFT code", "known_error": "On alloys and other crystals with few anions or none in our tests, it missed measured formation enthalpies by 0.05 eV per atom and volumes by 1.5% on average. Its competing phases and elements may have used any of our builds. Put on one zero, their energies agreed within 0.13 meV per atom in nine of ten, but about one magnetic run in fifty ended in another state."}, "notes": ["A learned potential took the relaxation's first steps, and DFT finished it. No distortion of lower symmetry was looked for, except any that an order of spins or orbitals brings, so the crystal may be unstable against one.", "The values with spin–orbit coupling rest on a further run, with no atom moved. All the others leave it out. In our tests on six compounds, our DFT code and VASP differed by 0.01 eV per atom on average in the coupling's effect on the formation energy.", "The hull is built from a list of measured and predicted phases of these elements, in the same method. Most of those were relaxed by a learned potential and then loosely by DFT, which in a few left the potential's cell as it was.", "In our tests the cohesive energies of 22 transition metals missed by 0.4 eV per atom on average, and a compound carries its elements' errors in proportion.", "The states at the Fermi level are averaged over about 0.1 eV.", "A label such as Pt1 counts that element's sites, in the structure's order.", "The formation energy is relative to fcc Sr (ferromagnetic in r²SCAN, unlike the real metal; the moments lower that metal by about 8 meV per Sr atom), fcc Pt, fcc Cu and α-Ga.", "Our list of phases has no other structure of this formula, so none was compared."], "structure": {"cell": {"a": 4.393, "c": 10.156}, "sites": [["Sr", "2g", 0, 0.5, 0.2461], ["Pt", "1a", 0, 0, 0], ["Pt", "2g", 0, 0.5, 0.63], ["Cu", "1b", 0.5, 0.5, 0], ["Ga", "1c", 0.5, 0.5, 0.5], ["Ga", "1d", 0, 0, 0.5], ["Ga", "2g", 0, 0.5, 0.8805]], "relaxed_in": "r²SCAN", "before_relaxation": {"source": "a calculated one from the Alexandria database", "space_group": "P-4m2", "cell": {"a": 4.472, "c": 10.128}, "sites": [["Sr", "2g", 0, 0.5, 0.2449], ["Pt", "1a", 0, 0, 0], ["Pt", "2g", 0, 0.5, 0.6288], ["Cu", "1b", 0.5, 0.5, 0], ["Ga", "1c", 0.5, 0.5, 0.5], ["Ga", "1d", 0, 0, 0.5], ["Ga", "2g", 0, 0.5, 0.8811]]}}, "values": {"formation_energy_eV_per_atom": -0.798, "energy_above_hull_meV_per_atom": 3, "cohesive_energy_eV_per_atom": 4.39, "band_gap_eV": 0.0, "states_at_fermi_level_per_eV_per_atom": 0.44, "unenhanced_sommerfeld_coefficient_mJ_per_K2_per_mol_of_atoms": 1.05, "density_g_per_cm3": 9.34, "volume_Å3_per_atom": 19.6, "magnetic_order": "none", "formation_energy_with_spin_orbit_eV_per_atom": -0.78, "band_gap_with_spin_orbit_eV": 0.0, "states_at_fermi_level_with_spin_orbit_per_eV_per_atom": 0.45, "dimensions_of_bonding": 3, "is_polar": false, "nearest_neighbours_Å": {"Cu–Ga": 2.51, "Pt–Ga": 2.51, "Sr–Pt": 3.33}, "neighbours": {"Sr": "6 Pt (2 at 3.33 and 4 at 3.35 Å), 2 Cu at 3.33 Å and 8 Ga (4 at 3.36 and 4 at 3.39 Å)", "Pt1": "4 Ga at 2.51 Å, 4 Cu at 3.11 Å and 4 Sr at 3.33 Å", "Pt2": "5 Ga (1 at 2.54 and 4 at 2.56 Å) and 4 Sr at 3.35 Å", "Cu": "4 Ga at 2.51 Å, 4 Pt at 3.11 Å and 4 Sr at 3.33 Å", "Ga1 and Ga2": "4 Pt at 2.56 Å, 4 Ga at 3.11 Å and 4 Sr at 3.39 Å", "Ga3": "3 Pt (2 at 2.51 and 1 at 2.54 Å), 2 Cu at 2.51 Å and 4 Sr at 3.36 Å"}, "lowest_mixture_of_other_formulas": [{"formula": "SrPt2Ga2", "space_group": "P4/nmm", "share_of_atoms": 0.5, "formation_energy_eV_per_atom": -0.935, "structure_is_from": "Alexandria"}, {"formula": "SrPtGa2", "space_group": "Cmcm", "share_of_atoms": 0.4, "formation_energy_eV_per_atom": -0.835, "structure_is_by_analogy": true}, {"formula": "Cu", "share_of_atoms": 0.1}], "energy_above_that_mixture_meV_per_atom": 3}, "notes_on_the_results": {"notes": ["No lower state came from starting with parallel spins."]}, "run_times": {"relaxation_and_ground_state": ["The learned potential PET-MAD, first guess at the structure, which DFT may not use (10 atoms): 14 s on 4 vCPUs (AMD EPYC).", "Our DFT code, r²SCAN single point, 5 runs (10 atoms): from 18 s (192 k-points, light settings) to 35 s (432 k-points) on 4 vCPUs (AMD EPYC), summing to 2.4 min.", "Our DFT code, r²SCAN relaxation (10 atoms, 196 k-points, 4 steps): 12 s on 16 vCPUs (AMD EPYC).", "Our DFT code, r²SCAN single point with band energies (10 atoms, 256 k-points, bands at 115 k-points): 16 s on 16 vCPUs (AMD EPYC).", "Our DFT code, r²SCAN single point with density of states (10 atoms, 147 k-points, 1,176-point k-mesh for the density of states): 18 s on 16 vCPUs (AMD EPYC).", "Our DFT code, r²SCAN+SOC single point with density of states (10 atoms, 147 k-points, 1,176-point k-mesh for the density of states): 82 s on 16 vCPUs (Intel Xeon).", "Together these used 45 vCPU-minutes."]}}